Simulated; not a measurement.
{"formula": "HfTiMoCu", "space_group": "F-43m", "property": "Bader charges", "method": {"name": "r²SCAN, with Bader's analysis of the density", "program": "our DFT code", "known_error": "In our tests on over 100 crystals, our DFT code's and VASP's mean charges of an element differed by 0.01 e in the median, and by about 0.3 e at most, in perchlorates, where our DFT code's match a calculation with all the electrons."}, "notes": ["A Bader charge is not an oxidation state: in a salt it's usually smaller, and in an alloy it also counts how the atoms share the space.", "Our own script averages the atoms' charges, and gives any maximum of the density on a bond between two like atoms of a non-metal or metalloid to those atoms.", "Electrons between the atoms, as in an electride, count as an atom's unless the density has a maximum there.", "The values leave out spin–orbit coupling."], "structure": {"cell": {"a": 6.372}, "sites": [["Hf", "4a", 0, 0, 0], ["Ti", "4b", 0.5, 0.5, 0.5], ["Mo", "4c", 0.25, 0.25, 0.25], ["Cu", "4d", 0.75, 0.75, 0.75]], "relaxed_in": "r²SCAN", "starting_structure": "a calculated one from the Alexandria database"}, "values": {"mean_charges_e": {"Hf": 1.16, "Ti": 1.21, "Mo": -1.39, "Cu": -0.98}, "mean_basin_volumes_Å3": {"Hf": 14.7, "Ti": 10.9, "Mo": 22.5, "Cu": 16.6}}, "ground_state": {"method": "r²SCAN", "program": "our DFT code", "energy_above_hull_meV_per_atom": 71, "magnetic_order": "none"}, "run_times": {"this_property": ["Our DFT code, r²SCAN single point with Bader charges (4 atoms, 15×15×15 k-mesh): 24 s on 4 vCPUs (Intel Xeon)."]}}